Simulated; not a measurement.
{"formula": "V6O7F5", "space_group": "P1", "property": "band gap and magnetic moments under pressure", "method": {"name": "r²SCAN+U (U = 1 eV on V), from cells of slightly less and more volume with the shape and atoms relaxed, at 0 K", "program": "dft", "known_error": "In our tests of r²SCAN on nine mostly stiff crystals without moments, the gap's dE/d ln V was on average 1.0 eV from the measured one and its dE/dP 7 meV per GPa, though a soft crystal's error per GPa can be many times that, and those tests say nothing of a magnet's slopes."}, "notes": ["The remaining notes are on the crystal's structure and ground state.", "In our tests on oxides, the gap in r²SCAN with a U missed measured ones by 0.5 eV on average, and was about as often too wide as too narrow.", "r²SCAN+U can choose the wrong magnetic order, or give one to a crystal that really has none."], "caution": "Some of these results are doubtful; see the notes after them.", "values": {"gap_slope_with_pressure_meV_per_GPa": -15.7, "gap_slope_with_log_volume_eV": 2.62, "least_direct_gap_slope_with_log_volume_eV": null, "log_moment_slope_with_log_volume": 0.07, "hydrostatic_bulk_modulus_GPa": 166}, "structure": {"cell": {"a": 4.614, "b": 5.535, "c": 7.618, "alpha": 86.2, "beta": 88.44, "gamma": 87.89}, "sites": [["V", "1a", 0, 0, 0], ["V", "1a", 0.0038, 0.6653, 0.3478], ["V", "1a", 0.495, 0.5061, 0.0131], ["V", "1a", 0.5327, 0.8396, 0.6882], ["V", "1a", 0.5538, 0.19, 0.3407], ["V", "1a", 0.9645, 0.3351, 0.6778], ["O", "1a", 0.3063, 0.4661, 0.243], ["O", "1a", 0.3099, 0.7999, 0.916], ["O", "1a", 0.6988, 0.8774, 0.4433], ["O", "1a", 0.7078, 0.5324, 0.7874], ["O", "1a", 0.7117, 0.2071, 0.1143], ["O", "1a", 0.8025, 0.3737, 0.444], ["O", "1a", 0.811, 0.0382, 0.7779], ["F", "1a", 0.2048, 0.6336, 0.5827], ["F", "1a", 0.2068, 0.2979, 0.9012], ["F", "1a", 0.2049, 0.9714, 0.2467], ["F", "1a", 0.3082, 0.1449, 0.5742], ["F", "1a", 0.8071, 0.7051, 0.1142]], "relaxed_in": "r²SCAN+U (U = 1 eV on V)", "starting_structure": "a calculated one from the Materials Project"}, "ground_state": {"method": "r²SCAN+U", "program": "dft", "energy_above_hull_meV_per_atom": 27, "band_gap_eV": 0.15, "magnetic_order": "ferromagnetic"}, "notes_on_the_results": {"notes": ["With 1% less and more volume (steps of 0.01 in ln V), and the shape and atoms relaxed, in the same magnetic order, the pressure changes by +1.71 and −1.61 GPa, which is a bulk modulus of 166 GPa. Each 1% of volume changes a by 0.45%, b by 0.32% and c by 0.25%, and the angles too.", "The r²SCAN+U gap changes by −26 meV when squeezed and by +27 meV when stretched, so dE/d ln V is 2.62 eV and dE/dP is −15.7 meV per GPa.", "The least direct gap changes by −30 meV when squeezed and by +8 meV when stretched. Those make no single slope. The squeezed side alone gives a dE/d ln V of 2.96 eV and the stretched side 0.79, and neither counts as a result.", "The integral of the spin density's size, which is 0.68 μB per atom, changes by −0.07% when squeezed and by +0.07% when stretched, so d ln m/d ln V is 0.07. The net moment doesn't change."]}, "run_times": {"this_property": ["r²SCAN+U relaxation in a fixed cell, 9 runs (18 atoms, 192 k-points, spin-polarised): from 2.0 min to 5.2 min (both of those: 6 steps) on 16 vCPUs, summing to 28 min.", "r²SCAN+U single point with band energies, 3 runs (18 atoms, 192 k-points, bands at 329 k-points, spin-polarised): 47 s to 2.1 min each on 16 vCPUs, summing to 3.9 min.", "Together these used 8.4 vCPU-hours."]}}